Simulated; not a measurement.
{"formula": "Na4CoO3", "space_group": "Cc", "property": "magnetic ground state among collinear orders", "method": {"name": "r²SCAN+U (U = 2.3 eV on Co)", "program": "dft", "known_error": "On oxides and halides with a U in our tests, it told rightly whether a magnet has a net moment or is an antiferromagnet in 158 of 184, missed measured ordered moments by 0.3 μB on average, and gave an order to 10 of 11 that really have none. Its competing phases and elements may have used one too. Put on one zero, their energies agreed within 0.13 meV per atom in nine of ten, but about one magnetic run in fifty ended in another state."}, "notes": ["The moments are spins alone, and a site's is that within a sphere whose radius is about 0.4 of its atom's shortest bond.", "A label such as O1 counts that element's sites, in the structure's order.", "In our tests on oxides, the gap in r²SCAN with a U missed measured ones by 0.5 eV on average, and was about as often too wide as too narrow."], "caution": "Some of these results are doubtful; see the notes after them.", "values": {"magnetic_order": "antiferromagnetic", "kind_of_order_is_decided_in_this_method": true, "net_moment_μB_per_formula_unit": 0.0, "site_moments_μB": {"Co": [2.38, -2.38], "O1": [0.16, -0.16], "O3": [0.12, -0.12], "O2": [0.11, -0.11]}, "list_of_orders": [{"order": "the ground state's order (spins opposed in all of the Co–Co pairs at 4.38 Å, none at 5.47 Å and all at 6.18 Å)", "energy_meV_per_magnetic_atom": -2.9}, {"order": "spins opposed in all of the Co–Co pairs at 4.38 Å, half at 5.47 Å and half at 6.18 Å", "energy_meV_per_magnetic_atom": -2.7}, {"order": "spins opposed in all of the Co–Co pairs at 4.38 Å, all at 5.47 Å and none at 6.18 Å", "energy_meV_per_magnetic_atom": -2.5}, {"order": "spins opposed in half of the Co–Co pairs at 4.38 Å, half at 5.47 Å and none at 6.18 Å", "energy_meV_per_magnetic_atom": -1.2}, {"order": "parallel spins", "energy_meV_per_magnetic_atom": 0}]}, "structure": {"cell": {"a": 10.946, "b": 5.721, "c": 8.092, "beta": 113.69}, "sites": [["Na", "4a", 0, 0.1555, 0], ["Na", "4a", 0.0966, 0.3417, 0.6856], ["Na", "4a", 0.1968, 0.2122, 0.4044], ["Na", "4a", 0.2729, 0.3355, 0.0889], ["Co", "4a", 0.3693, 0.1459, 0.8056], ["O", "4a", 0.0333, 0.4917, 0.395], ["O", "4a", 0.2014, 0.0051, 0.6629], ["O", "4a", 0.3193, 0.4488, 0.8476]], "relaxed_in": "r²SCAN+U (U = 2.3 eV on Co)", "starting_structure": "a measured one from the Crystallography Open Database"}, "ground_state": {"method": "r²SCAN+U", "program": "dft", "energy_above_hull_meV_per_atom": 0}, "notes_on_the_results": {"notes": ["By their coarse meshes of k-points, the list's energies can be several meV off.", "The crystal's relaxation began in space group P1 with 16 atoms in the primitive cell, and ended within 0.03 Å of the higher symmetry of space group Cc.", "Spins are opposed in all of the Co–Co pairs at 4.38 Å and in none at 5.47 Å. The spins form alternating (1 0 −1) layers, 3.8 Å apart.", "This is the lowest state found from 11 collinear starts. The list's distances and energies, per Co, are from rougher runs with fewer k-points, on the structure relaxed from parallel spins. With the two compared states relaxed and with the full k-points, this state lies 2.9 meV per Co below parallel spins. The list leaves out further states, from −1.0 up.", "The electrons with a U may settle in several states, and this is the lowest that a search found in this cell."]}}